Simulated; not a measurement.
{"formula": "W3MoTe6Se2", "space_group": "P-6m2", "property": "refractive index and optical absorption", "method": {"name": "r²SCAN+rVV10 by independent particles, moved to HSE06's gap, without excitons, local fields, phonons or spin–orbit coupling", "program": "dft"}, "notes": ["The remaining notes are on the crystal's structure and ground state.", "With spin–orbit coupling a gap in r²SCAN+rVV10 is usually too narrow, so it needn't be nearer the real one than the gap without."], "caution": "Some of these results are doubtful; see the notes after them.", "structure": {"cell": {"a": 3.478, "c": 27.865}, "sites": [["W", "1a", 0, 0, 0], ["W", "2h", "1/3", "2/3", 0.2572], ["Mo", "1b", 0, 0, 0.5], ["Te", "2g", 0, 0, 0.1918], ["Te", "2g", 0, 0, 0.3227], ["Te", "2h", "1/3", "2/3", 0.0654], ["Se", "2h", "1/3", "2/3", 0.4424]], "relaxed_in": "r²SCAN+rVV10", "starting_structure": "a calculated one from the Alexandria database"}, "values": {"refractive_index_at_589_nm": null, "onset_of_direct_absorption_at_1_per_μm_eV": null}, "ground_state": {"method": "r²SCAN+rVV10", "program": "dft", "energy_above_hull_meV_per_atom": 59, "magnetic_order": "none"}, "notes_on_the_results": {"notes": ["The unshifted direct gap is under 0.15 eV. The dipoles grow as one over that gap, and a shift doesn't shrink them, so the absorption near the edge can be far too high. So none of the figures in these notes is given as a value.", "Optical spectrum by independent particles, in the DFT code with r²SCAN+rVV10, without excitons, local fields, phonons or spin–orbit coupling. Every transition is moved up by 0.18 eV, which makes the least direct gap 0.33 eV, as in HSE06. That is also its band gap.", "The transition across r²SCAN+rVV10's least direct gap, at K, is forbidden or nearly so: its Kane energy 2|p|²/m is under 0.01 eV. The first one at that point whose mean Kane energy is 1 eV or more lies 0.99 eV higher.", "Averaged over polarisations, absorption reaches 1 per μm (10⁴ cm⁻¹) at 1.30 eV, which is 0.97 eV above the band gap of 0.33 eV, and 10 per μm at 1.65 eV. At 589 nm (2.10 eV) it is 23 per μm. Direct absorption that is under 1 per μm, but can still matter in a thick piece, begins at the least direct gap of 0.33 eV.", "Some polarisation reaches 1 per μm at 1.29 eV, and at 1.70 eV all of them do, a spread of 0.41 eV. By axis, it is first reached at 1.29 eV across c and 1.70 eV along c.", "Up to 7 eV, the mean ε₂, smoothed by 0.1 eV, has peaks of 16 at 2.6 eV, 18 at 4.6 eV and 14 at 5.5 eV.", "With the ions held, the mean permittivity is 14.75 in the static limit, for a long-wave index of 3.84 and a birefringence of 0.783. At 589 nm the mean refractive index is 4.53 (4.83 across c and 3.94 along c), with a birefringence of 0.886. That photon's energy lies above the direct gap, so the index there is the real part of a complex one, and can change fast with the wavelength. The mean index doesn't rise from 656 nm to 486, where it is 4.61 and 4.26, so it has no Abbe number.", "Sunlight (AM1.5G) offers 68.5 mA/cm² above the band gap of 0.33 eV, of which a film 500 nm thick on a mirror, with no reflection at its front, absorbs 36.9. With only the radiative loss of a perfect absorber with that gap, the film's efficiency would be 2.9%.", "The shift exceeds the gap that it corrects, so the strength of the absorption near the edge is uncertain. Local fields would lower the index and the absorption most for light polarised perpendicular to its layers. If p, d or f levels of W and Te form a band edge, spin–orbit coupling mixes them, which can brighten a weak or forbidden transition, though not one that parity forbids, and can shrink the spread between polarisations.", "The remaining notes are on the crystal's structure and ground state.", "In r²SCAN+rVV10, a gap as narrow as this crystal's is often half the real one, or less."], "on_the_method": {"known_error": "Our tests don't cover a spectrum that fails its checks."}}, "run_times": {"this_property": ["HSE06 single point with band energies, 2 runs (12 atoms, 64 k-points): 53 s (bands at 4 k-points) and 70 s (bands at 3 k-points) on 16 vCPUs (AMD EPYC).", "HSE06 single point (12 atoms, 64 k-points): 25 s on 16 vCPUs (AMD EPYC).", "r²SCAN+rVV10 single point with independent-particle optics (12 atoms, 200 k-points, 166 bands, k·p interpolation between the k-points): 2.4 min on 4 vCPUs (AMD EPYC).", "r²SCAN+rVV10 single point with independent-particle optics (12 atoms, 200 k-points, 1 k-point for the optics, 36 empty bands): 69 s on 4 vCPUs (AMD EPYC).", "Together these used 54 vCPU-minutes."]}}